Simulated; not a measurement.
{"formula": "InSb3S6", "space_group": "P2_1/m", "property": "Bader charges", "method": {"name": "r²SCAN+rVV10, with Bader's analysis of the density", "program": "our DFT code", "known_error": "In our tests on over 100 crystals, our DFT code's and VASP's mean charges of an element differed by 0.01 e in the median, and by about 0.3 e at most, in perchlorates, where our DFT code's match a calculation with all the electrons."}, "notes": ["Sites are numbered by element in the order of the structure's list, and are given only where an element's atoms differ by 0.05 e or more.", "A Bader charge is not an oxidation state: in a salt it's usually smaller, and in an alloy it also counts how the atoms share the space.", "Our own script averages the atoms' charges, and gives any maximum of the density on a bond between two like atoms of a non-metal or metalloid to those atoms.", "The values leave out spin–orbit coupling.", "The remaining notes are on the crystal's structure and ground state.", "The gap in r²SCAN+rVV10 is typically 20 to 30% too narrow, by our tests."], "structure": {"cell": {"a": 12.281, "b": 3.746, "c": 12.401, "beta": 104.09}, "sites": [["In", "2e", 0.055, 0.25, 0.2737], ["Sb", "2e", 0.2428, 0.25, 0.5917], ["Sb", "2e", 0.5589, 0.25, 0.1437], ["Sb", "2e", 0.8386, 0.25, 0.9449], ["S", "2e", 0.0228, 0.25, 0.8869], ["S", "2e", 0.2344, 0.25, 0.1989], ["S", "2e", 0.2786, 0.25, 0.8033], ["S", "2e", 0.5981, 0.25, 0.9575], ["S", "2e", 0.6254, 0.25, 0.4225], ["S", "2e", 0.9477, 0.25, 0.5994]], "relaxed_in": "r²SCAN+rVV10", "starting_structure": "a calculated one from the Alexandria database"}, "values": {"mean_charges_e": {"In": 1.35, "Sb": 1.27, "S": -0.86}, "charges_of_unlike_sites_e": {"Sb1": 1.21, "Sb2": 1.3, "Sb3": 1.29, "S1": -0.94, "S2": -0.83, "S3": -0.85, "S4": -0.87, "S5": -0.79, "S6": -0.89}, "mean_basin_volumes_Å3": {"In": 18.3, "Sb": 23.3, "S": 29.5}}, "ground_state": {"method": "r²SCAN+rVV10", "program": "our DFT code", "energy_above_hull_meV_per_atom": 104, "magnetic_order": "none"}, "notes_on_the_results": {"notes": ["The basins leave out 4% of the cell, where the density is under 0.001 electrons per bohr³."]}, "run_times": {"this_property": ["Our DFT code, r²SCAN+rVV10 single point with Bader charges (20 atoms, 72 k-points): 23 s on 16 vCPUs (AMD EPYC)."]}}